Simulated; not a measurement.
{"formula": "MgTiO3", "space_group": "R-3", "property": "the optical frequencies, with the atoms that move in each", "method": {"name": "lattice dynamics at Γ, starting from the crystal as relaxed in SCAN", "program": "VASP 6.6.1", "run_in": "SCAN", "as_run": ["VASP calculated the vibrations at Γ from displacements in SCAN, for the relaxed crystal."], "in_general": "The harmonic frequencies at the zone centre of the primitive cell are calculated in the ground state's own method and magnetic order, for a metal or an insulator. They leave out the longitudinal shift, anharmonicity and the rest of the zone, so they can't show that a crystal is stable. Against 15 or more crystals' measurements, r²SCAN's and HSE06's highest frequency was typically 2 or 3% off, more if soft. Our DFT code gives the force constants, or VASP the forces on displaced atoms, from which our own scripts take them. The scripts impose the crystal's symmetry and the acoustic sum rule, and find the modes."}, "notes": ["VASP calculated the vibrations at Γ from displacements in SCAN, for the relaxed crystal."], "structure": {"cell": {"a": 5.04, "c": 13.829}, "sites": [["Mg", "6c", 0, 0, 0.1456], ["Ti", "6c", 0, 0, 0.3561], ["O", "18f", 0.018, 0.3715, 0.9199]], "relaxed_in": "SCAN", "starting_structure": "a measured one from the Crystallography Open Database"}, "values": {"lowest_optical_vibration_at_Γ_in_cm⁻¹": 231, "highest_vibration_at_Γ_without_the_longitudinal_shift_in_cm⁻¹": 723}, "notes_on_the_results": {"notes": ["Optical vibrations at Γ in cm⁻¹, each with the element that has the largest share of its kinetic energy: 231 (76% Ti), 273 (×2, 42% O), 289 (×2, 86% O), 310 (73% Mg), 314 (58% O), 328 (×2, 49% Ti), 331 (×2, 54% Mg), 357 (×2, 58% Mg), 401 (96% O), 414 (47% O), 451 (×2, 93% O), 491 (×2, 64% O), 499 (99% O), 513 (62% O), 556 (×2, 86% O), 654 (×2, 85% O), 717 (93% O), 723 (98% O). In a polar crystal these are the transverse frequencies.", "Each element's frequency in cm⁻¹, if one of its atoms moved in every primitive cell, all in step, with the other atoms held, as a root mean square over sites and directions: Mg 327, Ti 358 and O 476. The root mean square of all the frequencies at Γ, with the three acoustic ones as zero, is 428 cm⁻¹."]}, "run_times": {"this_calculation": ["VASP, SCAN forces in one displaced cell for Γ phonons, 10 runs (10 atoms, 98 k-points): 76 s to 2.0 min each on 16 vCPUs, summing to 15 min."]}}